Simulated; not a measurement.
{"formula": "Rb2CuVBr6", "space_group": "P-3m1", "property": "band gap", "method": {"name": "HSE06, without phonons or spin–orbit coupling", "program": "dft", "known_error": "In our tests on 44 magnetic insulators of 3d metals, HSE06 missed the measured gap, mostly an edge of absorption, by 0.7 eV on average, and was usually too wide."}, "notes": ["The least direct gap is taken within one spin.", "HSE06 can hold up moments and open a false gap in a compound that is really a metal, as many with one d electron or a mixed valence are.", "The remaining notes are on the crystal's structure and ground state.", "r²SCAN binds monovalent Cu in halides too weakly against divalent Cu and the metal, by 0.3 to 0.5 eV for each Cu atom in our tests against measurement. So it makes the real CuCl, CuBr and CuI unstable, and halides with less Cu too stable.", "r²SCAN+U+rVV10 can choose the wrong magnetic order, or give one to a crystal that really has none."], "caution": "The crystal's structure or ground state is in some doubt; see the notes after the results.", "structure": {"cell": {"a": 7.356, "c": 6.083}, "sites": [["Rb", "2d", "1/3", "2/3", 0.2493], ["Cu", "1a", 0, 0, 0], ["V", "1b", 0, 0, 0.5], ["Br", "6i", 0.1653, 0.8347, 0.7404]], "relaxed_in": "r²SCAN+U+rVV10 (U = 1 eV on V)", "starting_structure": "a calculated one, made by putting other elements into a structure from the Materials Project or the Crystallography Open Database and relaxing it with the learned potential PET-OMat"}, "values": {"band_gap_eV": 1.45, "gap_type": "indirect", "valence_top_at": "M", "conduction_bottom_at": "A", "least_direct_gap_eV": 1.51, "least_direct_gap_at": "A", "sizes_of_the_largest_moments_within_atomic_spheres_μB": {"V": 1.86}}, "ground_state": {"method": "r²SCAN+U+rVV10", "program": "dft", "energy_above_hull_meV_per_atom": 7, "band_gap_eV": 0.0, "magnetic_order": "ferromagnetic", "kind_of_order_is_decided_in_this_method": false}, "notes_on_the_results": {"notes": ["Both edges belong to the majority spin.", "The structure was relaxed as a metal's, since r²SCAN+U+rVV10 leaves it no gap.", "The remaining notes are on the crystal's structure and ground state.", "The magnetic order is undecided, since the lowest states are too close to rank with confidence.", "The V ions lie on a symmetry axis and, by a rough count from the net moment, may have their d level partly filled. Uniform strains that split it led to no clearly lower state, but no run started from a Jahn–Teller distortion that alternates from ion to ion. So r²SCAN+U+rVV10 could have missed a gap that needs such a distortion, or an order of the orbitals or charges.", "The crystal comes out as a metal with its U, which suits insulators: a U favours moments, and an order of charges or orbitals that would open a gap can be missed."]}, "run_times": {"this_property": ["HSE06 single point with band energies, 2 runs (10 atoms, 80 k-points, spin-polarised): 73 s (bands at 5 k-points) and 98 s (bands at 4 k-points) on 16 vCPUs (Intel Xeon)."]}}